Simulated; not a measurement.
{"formula": "CsScBr4", "space_group": "C2/c", "property": "refractive index and optical absorption", "method": {"name": "r²SCAN+rVV10 by independent particles, moved to HSE06's gap, without excitons, local fields, phonons or spin–orbit coupling", "program": "dft", "known_error": "In our tests on 54 crystals with direct gaps over 1.2 eV, it missed the refractive index measured below the gap by 3% on average, while Abbe numbers were about a quarter too high, and absorption near the edge was often only half the measured."}, "notes": ["The onsets rest on HSE06's gap, which is too narrow in such halides, and leave out excitons, which lower a real edge and so take back part of that error. In our tests on five, that gap lay from 1.5 eV under the measured edge of absorption to 0.3 above it.", "Coordinates of k are in the reciprocal axes of the conventional cell.", "The remaining notes are on the crystal's structure and ground state.", "The gap of a halide in r²SCAN+rVV10 is typically 25 to 35% too narrow, by our tests."], "caution": "Some of these results are doubtful; see the notes after them.", "structure": {"cell": {"a": 10.13, "b": 14.599, "c": 6.708, "beta": 118.76}, "sites": [["Cs", "4e", 0, 0.1282, 0.25], ["Sc", "4e", 0, 0.5807, 0.25], ["Br", "8f", 0.1579, 0.2972, 0.6958], ["Br", "8f", 0.1769, 0.4471, 0.1962]], "relaxed_in": "r²SCAN+rVV10", "starting_structure": "a calculated one from the Alexandria database"}, "values": {"refractive_index_at_long_wavelengths": 1.82, "electronic_permittivity": 3.3, "refractive_index_at_589_nm": 1.86, "refractive_index_at_589_nm_by_polarisation": {"at 49° from c": 1.84, "along b": 1.87, "at 20° from a": 1.89}, "birefringence_at_long_wavelengths": 0.042, "birefringence_at_589_nm": 0.051, "abbe_number": 23, "onset_of_direct_absorption_at_1_per_μm_eV": 4.33, "onset_above_band_gap_eV": 0.09, "onset_of_direct_absorption_at_10_per_μm_eV": 4.55, "direct_absorption_at_589_nm_per_μm": 0, "efficiency_of_an_ideal_solar_cell_0.5_μm_thick_by_direct_absorption_percent": 0.0}, "ground_state": {"method": "r²SCAN+rVV10", "program": "dft", "energy_above_hull_meV_per_atom": 73, "magnetic_order": "none"}, "notes_on_the_results": {"notes": ["Every transition is moved up by 0.94 eV, which makes the least direct gap 4.32 eV, as in HSE06. The band gap in HSE06 is 4.24 eV, and without phonons nothing is absorbed between the two.", "The transition across r²SCAN+rVV10's least direct gap, at a point near k = (0.67, 0, −0.39), is forbidden or nearly so: its Kane energy 2|p|²/m is under 0.01 eV. The first transition at that point whose mean Kane energy is 1 eV or more lies 2.63 eV higher.", "The polarisations' onsets lie close together: their spread, from where one reaches 1 per μm to where all do, is 0.02 eV.", "Up to 11 eV, the mean ε₂, smoothed by 0.1 eV, has peaks of 2.8 at 5.4 eV, 2.9 at 6.8 eV and 2.6 at 8.4 eV.", "Spin–orbit coupling, which is left out, narrows the band gap by 0.06 eV, and may move the onsets by as much.", "The remaining notes are on the crystal's structure and ground state.", "The crystal's relaxation moved far from the starting structure."]}, "run_times": {"this_property": ["HSE06 single point with band energies (12 atoms, 12 k-points, bands at 8 k-points): 12 s on 16 vCPUs (AMD EPYC).", "r²SCAN+rVV10 single point with independent-particle optics (12 atoms, 45 k-points, 132 bands, k·p interpolation between the k-points): 76 s on 4 vCPUs (Intel Xeon).", "r²SCAN+rVV10 single point with independent-particle optics (12 atoms, 45 k-points, 1 k-point for the optics, 40 empty bands): 47 s on 4 vCPUs (Intel Xeon).", "Together these used 11 vCPU-minutes."]}}